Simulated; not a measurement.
{"material": "A free film of polar orthorhombic (Pca2₁) HfO2 with (111) faces, 5 layers of cations thick, in a 1×2 cell, at its crystal's own lattice, with 3 × (OH⁻ added on the polarisation's positive face and H⁺ added on its negative one) in the cell", "series": ["A free film of polar orthorhombic (Pca2₁) HfO2 with (111) faces, 5 layers of cations thick, in a 1×2 cell, at its crystal's own lattice. What changes is what cancels the polarisation's bound charge.", "A free film of polar orthorhombic (Pca2₁) HfO2 with (111) faces, 5 layers of cations thick, in a 1×2 cell, at its crystal's own lattice, with n × (OH⁻ added on the polarisation's positive face and H⁺ added on its negative one) in the cell. What changes is the number n.", "A free film of a compound in the phase polar orthorhombic (Pca2₁) with (111) faces, 5 layers of cations thick, in a 1×2 cell, at its crystal's own lattice, with 3 × (OH⁻ added on the polarisation's positive face and H⁺ added on its negative one) in the cell. What changes is the compound."], "method": "Plane-wave PAW DFT in VASP 6.6.1, with static nuclei and a 600 eV cutoff, on a neutral periodic film of Hf40O83H6 with 14 Å of vacuum and a dipole correction. It was cut from the crystal's r²SCAN+rVV10 structure (indexed on a cell of 5.225, 5.015 and 5.038 Å at 90.0°, 90.0° and 90.0°), with a face of 7.108 × 14.484 Å at 60.8°. Energies are on a 1×1 k-mesh that is shifted off Γ. Levels are on a 2×1 one with Γ, which can miss a band's edge, and so are HSE06's energies, as differences from r²SCAN+rVV10's. One-shot HSE06 is HSE06's energy and levels on r²SCAN+rVV10's orbitals, without self-consistency. There is no vibrational energy, substrate or electrode. The learned potential PET-MAD, with an electrostatic term of ours, relaxed 978 arrangements of a face on 1 cut of the crystal, with the inside held, and then 48 whole films. It also relaxed 3 starts made from the forms that like films take at another thickness or strain, in a smaller cell or in a like compound. This film comes from such a start. With steps from PET-MAD, r²SCAN+rVV10 relaxed 5 structures, and this is the lowest that keeps the phase. The others ended +0.03, +0.04, +0.06 and +0.10 eV from it. No larger cell was searched, and no other phase unless this film or a like one fell into it. Its cations were cut only as they can be in the face's smallest cell. Every atom was free, with no symmetry. The other functionals' values are single points on that structure and on its crystal's. By our own marks, a film keeps its phase if at most a twentieth of its middle layers' bonds break, as few are new, and as vectors they lie within 0.35 Å of the crystal's on average. A bond that moves by over 1.2 Å counts as broken.", "known_errors": ["We have no measured energy for this sort of ending.", "The crystals' ionisation energies in HSE06, one-shot or self-consistent, against 9 from photoemission on oxides and GaN: 7% off on average (our mark is 10%), and 3 are too large in size; the changes between them are 71% off (mark 50%), and 24 of 27 go the right way. This missed our marks.", "A search with twice the effort, from another seed, found a lower form, by over 0.02 J/m², in 3 of 34 films with an ending or moved ions that keep their phase. The largest gain was 0.09 J/m², or 8% of their mean surface energy.", "The records give the forms so found, but a film with no such start may have missed as much.", "With hydrogen on the faces, the levels depend on which of several nearly tied arrangements is lowest. In 33 of our first 94 watered films with several forms, those within 0.1 eV of each other differed by over 0.5 eV in the vacuum's step, and by up to 1.9 eV, or 30% of an ionisation energy.", "In PBEsol, Quantum ESPRESSO's energies for each area differ from VASP's by 1.1% on average, in 82 of our bare films.", "On average over the 348 of our bare HfO2 films that had both, one-shot HSE06 differs from self-consistent HSE06 by 0.3% in the energy for each area, +0.05 eV (+0.6%) in the ionisation energy and +0.13 eV (+2.5%) in the gap.", "Another code, our DFT code, with its own PAW files, puts the polar, antipolar and tetragonal crystals' r²SCAN+rVV10 energies over the monoclinic's within 2.1 meV per cation of VASP's, and within 3.5%."], "doubts": ["Some of these results are doubtful; see the notes after them."], "thickness_at_the_crystal's_density_nm": 1.47, "r²SCAN+rVV10_phase": "Of the 106 bonds that its middle has as cut, it has broken 0, and it has made 0 new. As vectors they lie 0.11 Å from the crystal's. The coordination there is 6.8. So it keeps its phase.", "energies": {"about": "The film's energy over that of its crystal and the gases, for the area of its two faces, so it's their mean. The cell takes up 3 H2O, as free molecules at 0 K.", "excess_energy_J_per_m2": {"r²SCAN+rVV10": 1.17, "r²SCAN": 0.974, "PBEsol": 0.908, "LDA": 1.034, "one-shot HSE06": 0.922, "spread_as_percent_of_the_main_value": 22}, "the_compound's_usual_phase": "monoclinic (P2₁/c)", "the_film's_energy_over_that_phase's_crystal_and_the_gases_meV_per_cation": {"r²SCAN+rVV10": 372.7, "r²SCAN": 334.9, "PBEsol": 314.5, "LDA": 338.4, "one-shot HSE06": 330.4}, "its_own_crystal's_part_of_that_meV_per_cation": {"r²SCAN+rVV10": 44.8, "r²SCAN": 61.7, "PBEsol": 60.0, "LDA": 48.6, "one-shot HSE06": 71.9}, "energy_of_the_change_from_the_bare_film_eV": {"for": "each pair of charges", "r²SCAN+rVV10": -2.218, "r²SCAN": -1.971, "PBEsol": -1.922, "LDA": -2.373, "one-shot HSE06": -1.624, "methods_agree_on_the_sign": "yes"}}, "r²SCAN+rVV10_stress": {"about": "The film's stress beyond its crystal's, as the mean of its two faces. It's positive where a face would shrink, and x is along the cell's first axis.", "excess_stress_N_per_m": {"xx": 4.88, "yy": 3.23, "xy": -0.25}}, "r²SCAN+rVV10_polarisation": {"the_crystal's_bound_charge_by_formal_charges": "1.82 e on each face of the cell (33 μC/cm²), positive on the bottom", "opposite_charge_of_the_moved_ions_e": 3, "cations'_mean_shift_against_the_anions_along_x_y_and_the_normal_A": {"in_the_crystal": [0.204, -0.114, -0.168], "in_the_film's_middle": [0.222, -0.139, -0.24]}, "about_that_shift": "The film's is the crystal's, plus the mean change in each middle cation's offset from the centre of the 8 anions that are its nearest in the unstrained crystal. ", "that_shift_in_the_middle_along_the_crystal's_as_percent_of_it": 123}, "levels_eV": {"the_top's_vacuum_over_the_bottom's": {"r²SCAN+rVV10": -1.0, "r²SCAN": -1.0, "PBEsol": -0.91, "LDA": -0.9}, "about_the_edges": "Against the vacuum beside each face. The film's own edges are its last filled and first empty levels, wherever in the film they lie. The crystal's edges are those of the bulk, placed by the mean potential at the middle layers' cations, so they leave out surface states and confinement.", "the_film's_own_edges": {"r²SCAN+rVV10": {"top": {"ionisation_energy": 5.36, "electron_affinity": 1.32}, "bottom": {"ionisation_energy": 6.36, "electron_affinity": 2.32}, "gap": 4.04}, "one-shot HSE06": {"top": {"ionisation_energy": 6.13, "electron_affinity": 0.95}, "bottom": {"ionisation_energy": 7.13, "electron_affinity": 1.95}, "gap": 5.18}}, "the_crystal's_edges": {"r²SCAN+rVV10": {"top": {"ionisation_energy": 5.77, "electron_affinity": 0.79}, "bottom": {"ionisation_energy": 6.77, "electron_affinity": 1.8}, "gap": 4.98}, "one-shot HSE06": {"top": {"ionisation_energy": 6.52, "electron_affinity": 0.29}, "bottom": {"ionisation_energy": 7.52, "electron_affinity": 1.29}, "gap": 6.23}}, "change_in_the_crystal's_ionisation_energy_from_the_bare_film_as_the_faces'_mean": {"r²SCAN+rVV10": -1.13, "one-shot HSE06": -1.13, "methods_agree_on_the_sign": "yes"}}, "r²SCAN+rVV10_structure": {"about": "Coordinations are Hoppe's effective ones, with their weighted bond lengths. An anion's charge is Bader's, with its hydrogens'. A face's anions are those down to 1.2 Å under its outer layer of cations.", "space_group_within_0.05_A": "P1", "its_cut_leaves_two_like_faces": false, "the_crystal": {"coordination": 6.8, "bond_A": 2.131, "bader_charge_e": 2.67, "anions": ["8 O on 3 cations at 2.10 Å, -1.32 e", "8 O on 4 cations at 2.17 Å, -1.34 e"]}, "layers_of_cations_from_the_top": {"coordination": [5.9, 6.7, 6.8, 6.9, 5.9], "bond_A": [2.11, 2.13, 2.131, 2.148, 2.121], "bader_charge_e": [2.64, 2.66, 2.66, 2.66, 2.64]}, "spacings_between_them_A": [2.929, 2.931, 2.909, 2.904], "their_changes_from_the_crystal's_percent": [-0.3, -0.2, -1.0, -1.2], "each_face's_anions_and_any_foreign_ones_inside": {"top": ["1 O on 2 cations at 2.00 Å, -1.28 e", "8 O on 3 cations at 2.15 Å, -1.34 e", "4 O on 4 cations at 2.17 Å, -1.33 e", "3 OH on 2 cations at 2.20 Å, -0.70 e"], "bottom": ["1 O on 2 cations at 2.02 Å, -1.29 e", "7 O on 3 cations at 2.17 Å, -1.33 e", "4 O on 4 cations at 2.17 Å, -1.33 e", "3 OH on 2 cations at 2.19 Å, -0.69 e"]}, "cell_A": [[7.108, 0.0, 0.0], [7.075, 12.638, 0.0], [0.0, 0.0, 29.8]], "fractional_positions": {"H": "0.2917 0.6507 0.7649; 0.2252 0.0950 0.7638; 0.6622 0.0469 0.7538; 0.4368 0.8230 0.2446; 0.3644 0.4254 0.2436; 0.8206 0.2293 0.2351", "O": "0.2570 0.1292 0.7396; 0.2436 0.6276 0.7394; 0.7277 0.9872 0.7336; 0.7336 0.4822 0.7275; 0.3070 0.9309 0.7215; 0.3086 0.4267 0.7205; 0.7990 0.1601 0.7193; 0.7893 0.6669 0.7173; 0.1334 0.8216 0.7061; 0.1393 0.3172 0.7035; 0.6694 0.8456 0.6795; 0.6697 0.3387 0.6787; 0.5029 0.1314 0.6665; 0.1322 0.5855 0.6663; 0.4971 0.6355 0.6655; 0.1310 0.0845 0.6654; 0.9199 0.9709 0.6399; 0.9254 0.4719 0.6388; 0.3913 0.8273 0.6301; 0.3940 0.3232 0.6292; 0.9888 0.7678 0.6255; 0.9883 0.2676 0.6250; 0.4746 0.4932 0.6208; 0.4683 0.9951 0.6191; 0.7979 0.6668 0.6059; 0.7994 0.1658 0.6056; 0.3288 0.6795 0.5796; 0.3286 0.1808 0.5791; 0.7957 0.9247 0.5689; 0.7957 0.4244 0.5681; 0.1615 0.9744 0.5666; 0.1706 0.4730 0.5662; 0.5754 0.8127 0.5411; 0.5764 0.3119 0.5402; 0.0419 0.6725 0.5323; 0.0412 0.1732 0.5316; 0.6527 0.6085 0.5283; 0.6538 0.1087 0.5281; 0.1305 0.8362 0.5214; 0.1330 0.3363 0.5205; 0.4544 0.0096 0.5111; 0.4572 0.5087 0.5088; 0.9929 0.5229 0.4804; 0.9886 0.0226 0.4800; 0.4531 0.7644 0.4706; 0.4564 0.2635 0.4679; 0.8042 0.8205 0.4679; 0.8081 0.3206 0.4675; 0.2235 0.1531 0.4436; 0.2297 0.6560 0.4423; 0.6796 0.0234 0.4378; 0.6878 0.5248 0.4359; 0.3210 0.9517 0.4322; 0.3265 0.4508 0.4302; 0.7898 0.6795 0.4220; 0.7921 0.1790 0.4214; 0.0946 0.8549 0.4202; 0.0975 0.3562 0.4183; 0.6497 0.3754 0.3797; 0.6334 0.8630 0.3780; 0.4270 0.1726 0.3708; 0.1098 0.6119 0.3705; 0.1060 0.1101 0.3703; 0.4547 0.6744 0.3663; 0.8082 0.0013 0.3547; 0.2445 0.9000 0.3528; 0.2598 0.3988 0.3499; 0.8396 0.5150 0.3492; 0.9773 0.7950 0.3329; 0.9868 0.2951 0.3324; 0.6666 0.2309 0.3303; 0.4427 0.5266 0.3211; 0.4339 0.0278 0.3203; 0.7510 0.7117 0.2984; 0.9748 0.0537 0.2858; 0.3176 0.2097 0.2803; 0.2978 0.7103 0.2777; 0.7846 0.4581 0.2729; 0.0769 0.5303 0.2728; 0.7869 0.9375 0.2712; 0.3827 0.8802 0.2660; 0.4303 0.3621 0.2619; 0.8857 0.2526 0.2573", "Hf": "0.9794 0.4952 0.7017; 0.9908 0.9963 0.7002; 0.9869 0.7307 0.6940; 0.4714 0.5052 0.6939; 0.9845 0.2335 0.6934; 0.4690 0.7705 0.6927; 0.4666 0.2717 0.6926; 0.4593 0.0074 0.6900; 0.6639 0.8334 0.6013; 0.6615 0.3339 0.6010; 0.6483 0.5775 0.5996; 0.6468 0.0790 0.5986; 0.1416 0.6038 0.5958; 0.1384 0.1064 0.5937; 0.1280 0.8486 0.5914; 0.1280 0.3501 0.5908; 0.3236 0.6727 0.5041; 0.3258 0.1740 0.5029; 0.3099 0.9201 0.5007; 0.3147 0.4172 0.4986; 0.7993 0.9480 0.4972; 0.8009 0.4483 0.4963; 0.7877 0.6896 0.4934; 0.7866 0.1907 0.4922; 0.9860 0.0139 0.4049; 0.9942 0.5127 0.4048; 0.9605 0.7640 0.4036; 0.9695 0.2636 0.4029; 0.4414 0.7949 0.4021; 0.4637 0.2927 0.3959; 0.4462 0.0362 0.3952; 0.4506 0.5378 0.3947; 0.6275 0.1109 0.3077; 0.6469 0.8712 0.3071; 0.6603 0.3674 0.3060; 0.1210 0.6385 0.3036; 0.1183 0.1449 0.3033; 0.6265 0.6074 0.3031; 0.0940 0.8902 0.2988; 0.1212 0.3860 0.2951"}}, "notes_on_the_results": {"doubts": ["By formal charges, the crystal's polarisation and any moved ions leave over 11 μC/cm² on each face. So its energy and stress include those of the field and the changed polarisation throughout it, and aren't its faces' own."]}, "run_times": ["a crystal's r²SCAN+rVV10 relaxation in VASP, with steps from PET-MAD (12 atoms): 430 s on 8 vCPUs (AMD EPYC).", "a search of the faces with the learned potential PET-MAD, 5 runs (60 to 129 atoms): 342 to 1,579 s each on 16 vCPUs (AMD EPYC, Intel Xeon).", "a film's r²SCAN+rVV10 relaxation in VASP, with steps from PET-MAD, 9 runs (129 atoms): 530 to 2,331 s each on 32 vCPUs (AMD EPYC, Intel Xeon).", "relaxations with the learned potential PET-MAD, 3 runs (60 to 129 atoms): 75 to 81 s each on 8 vCPUs (AMD EPYC, Intel Xeon).", "a film's single points in VASP, in r²SCAN+rVV10, r²SCAN, PBEsol and the LDA, with Bader's charges by critic2 (129 atoms): 2,467 s on 32 vCPUs (AMD EPYC).", "a film's one-shot HSE06 single point in VASP, after one in r²SCAN+rVV10 (129 atoms): 2,774 s on 32 vCPUs (Intel Xeon).", "a crystal's single points in VASP, in r²SCAN+rVV10, r²SCAN, PBEsol and the LDA, with Bader's charges by critic2, 3 runs (12 to 24 atoms): 207 to 483 s each on 8 vCPUs (AMD EPYC).", "a crystal's one-shot HSE06 single point in VASP, after one in r²SCAN+rVV10 (24 atoms): 348 s on 16 vCPUs (AMD EPYC).", "a crystal's one-shot HSE06 single point in VASP, after one in r²SCAN+rVV10, 3 runs (12 atoms): 124 to 188 s each on 8 vCPUs (AMD EPYC).", "a crystal's r²SCAN+rVV10 relaxation in VASP, with steps from PET-MAD (12 atoms): 473 s on 16 vCPUs (AMD EPYC).", "a crystal's single points in VASP, in r²SCAN+rVV10, r²SCAN, PBEsol and the LDA, with Bader's charges by critic2 (12 atoms): 176 s on 16 vCPUs (AMD EPYC).", "a film's r²SCAN+rVV10 relaxation in VASP, with steps from PET-MAD, 3 runs (60 atoms): 754 to 815 s each on 16 vCPUs (AMD EPYC).", "a film's single points in VASP, in r²SCAN+rVV10, r²SCAN, PBEsol and the LDA, with Bader's charges by critic2 (60 atoms): 958 s on 16 vCPUs (Intel Xeon).", "a film's one-shot HSE06 single point in VASP, after one in r²SCAN+rVV10 (60 atoms): 1,053 s on 16 vCPUs (AMD EPYC).", "a molecule's r²SCAN+rVV10 relaxation in VASP, and its single points in the other functionals (3 atoms): 457 s on 16 vCPUs (AMD EPYC)."]}